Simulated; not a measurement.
{"material": "SrZr₀.₅Ti₀.₅O₃/LaScO₃ on SrZr₀.₅Ti₀.₅O₃(001)", "family": "junctions of perovskite oxides", "design": {"substrate": "SrZr0.5Ti0.5O3", "face": "001", "first": "SrZr0.5Ti0.5O3", "second": "LaScO3"}, "junction": "SrZr₀.₅Ti₀.₅O₃/LaScO₃ on SrZr₀.₅Ti₀.₅O₃(001)", "structure": "perovskite", "substrate": "SrZr₀.₅Ti₀.₅O₃", "face": "(001)", "method": {"program": "dft", "version": "0.2.0 for most permittivities and relaxations of superlattices", "settings": "PAW at 520 eV. Each layer is relaxed in r²SCAN as a strained bulk crystal. Its band edges are those of a dielectric-dependent hybrid, which is PBE0 with its share of exact exchange set once to the inverse of the layer's electronic permittivity in r²SCAN. r²SCAN adds the shifts from a finer k-mesh and from spin–orbit coupling. The potentials at the atoms of an r²SCAN superlattice line up the two layers, whose middles are held while the interfaces relax, and the barriers are the mean of its two interfaces'."}, "check_against_measurements": {"summary": "The barrier for holes was compared with five measured junctions (Schafranek et al., 2011; Treske et al., 2015; Baniecki et al., 2017; Kim et al., 2019; Hoffmann et al., 2026), which are too few for a verdict. Two of the five are photoemission values that their authors think 0.3 and 0.4 eV too small, and two more junctions were left out since laboratories disagree. Its mean error was 0.58 eV in a value, more than the measured values' mean size of 0.34 eV, and 0.43 eV in a change between two junctions, which beats predicting no change (0.73 eV) only through one of the five. Two barriers calculated as 1.1 eV were measured as 0.16 and 0.30 eV, and one calculated as −0.54 eV as 0.15 eV. HSE06, which hadn't been chosen beforehand, did better on the same five, with 0.37 eV in a value and 0.16 eV in a change. The barrier for electrons did worse than predicting no change, with a mean error of 1.2 eV on six junctions, whose values were derived from valence offsets and gaps, or from tunnelling fits that their authors call underestimates (Kim et al., 2017 and 2019; Cho et al., 2021). Alloys and the gaps are unchecked.", "properties": {"barrier for holes": {"bar": "missed, with too few cases, an error in a change of 0.43 eV, against a bar of 0.35 and 0.73 for predicting no change, and an error in a value of 0.58 eV, against a bar of 0.17", "least_change_taken_as_resolved": "0.75 eV"}}, "failed": {"barrier for electrons": "an error in a change of 0.83 eV, against a bar of 0.13 and 0.27 for predicting no change"}}, "warnings": "An alloy is one small ordered cell, the interfaces are undoped, and the atoms don't vibrate. Whether a layer could be grown, or would relax its strain, separate or take another structure, is untested. Each bulk layer keeps a centre of inversion, so a ferroelectric is calculated unpolarised. The superlattice's free planes can polarise. In five junctions with a titanate, barring their moves in the plane changed the r²SCAN line-up by up to 0.05 eV. Relaxed in the DFT code's r²SCAN, eleven alloys' lattice constants lay from 0.1% below to 0.8% above the interpolated ones, so an alloy's strains can be out by that much. Two B cations in equal amounts are in rock-salt order, whose gap may be far from a random alloy's. The layers share an AO plane at one interface and a BO₂ plane at the other, and the barriers are the mean of the two. Those planes leave no charge even where the cations' valences differ, so any electron gas is left out.", "definitions": "The barrier for electrons is the second layer's conduction edge less the first's, and that for holes is the first's valence edge less the second's. Of the four methods, the last is the result, and the only one that the check against measurements speaks of. The substrate only sets the lattice in the plane. Strain is positive under tension, against a lattice that in an alloy is interpolated linearly between calculated ones.", "barriers_from_the_first_layer_into_the_second_eV": {"r²SCAN": {"electrons": 1.492, "holes": -0.175}, "HSE06": {"electrons": 1.729, "holes": -0.185}, "dielectric-dependent hybrid": {"electrons": 1.729, "holes": -0.147}, "that hybrid with spin–orbit coupling": {"electrons": 1.747, "holes": -0.155}}, "calculated_alignment": "staggered (type II)", "layers": [{"material": "SrZr₀.₅Ti₀.₅O₃", "is_an_ordered_model_of_an_alloy": true, "strains_along_the_cell_vectors_in_the_plane_percent": [0.0, 0.0], "principal_strains_in_the_plane_percent": [-0.0, -0.0], "strain_along_the_growth_percent": 0.02, "mean_bonds_A": {"Zr–O": 2.086, "Ti–O": 1.967}, "mean_B_O_B_angles_degrees": {"in the plane": 163.5, "across the plane": 162.3}, "electronic_permittivity_r2scan": 4.84, "share_of_exact_exchange": 0.207, "orbitals_of_the_edges_r2scan": {"valence": {"O 2p": 0.992}, "conduction": {"O 2p": 0.026, "Zr 4d": 0.277, "Ti 3d": 0.695}}, "gap_eV": {"r²SCAN": 3.151, "HSE06": 4.26, "dielectric-dependent hybrid": 4.608, "that hybrid with spin–orbit coupling": 4.598}, "structure_before_relaxing_A": {"symbols": ["O", "O", "O", "O", "O", "O", "O", "O", "O", "O", "O", "O", "Zr", "Ti", "Ti", "Zr", "Sr", "Sr", "Sr", "Sr"], "cell": [[5.668, 0.0, 0.0], [0.0, 5.668, 0.0], [0.0, 0.0, 8.016]], "positions": [[1.2753, 1.5587, -0.200394], [4.1093, 1.2753, 0.200394], [1.5587, 4.3927, -0.200394], [4.3927, 4.1093, 0.200394], [0.283408, 0.0, 2.004], [2.550592, 2.834, 2.004], [1.2753, 1.5587, 4.208394], [4.1093, 1.2753, 3.807606], [1.5587, 4.3927, 4.208394], [4.3927, 4.1093, 3.807606], [-0.283408, 0.0, 6.012], [3.117408, 2.834, 6.012], [0.0, 0.0, 0.0], [2.834, 2.834, 0.0], [0.0, 0.0, 4.008], [2.834, 2.834, 4.008], [2.834, 0.0, 2.004], [0.0, 2.834, 2.004], [2.834, 0.0, 6.012], [0.0, 2.834, 6.012]]}, "structure_after_relaxing_A": {"symbols": ["O", "O", "O", "O", "O", "O", "O", "O", "O", "O", "O", "O", "Zr", "Ti", "Ti", "Zr", "Sr", "Sr", "Sr", "Sr"], "cell": [[5.668, 0.0, 0.0], [0.0, 5.668, 0.0], [-0.014312, 0.0, 8.017658]], "positions": [[1.32167, 1.584506, 7.789135], [4.079656, 1.329941, 0.228865], [1.574032, 4.338059, 7.788793], [4.332018, 4.083494, 0.228523], [0.305485, 0.039366, 2.064684], [2.521359, 2.873366, 1.944144], [1.2385, 1.504059, 4.237694], [4.162826, 1.249494, 3.780306], [1.490862, 4.418506, 4.237351], [4.415188, 4.163941, 3.779964], [5.348203, -0.039366, 5.952973], [3.132329, 2.794634, 6.073513], [-0.0, 0.0, -0.0], [2.834, 2.834, -0.0], [-0.007156, 0.0, 4.008829], [2.826844, 2.834, 4.008829], [2.85059, -0.089559, 2.001351], [-0.023746, 2.744441, 2.007478], [2.803098, 0.089559, 6.016307], [0.009434, 2.923559, 6.01018]]}}, {"material": "LaScO₃", "is_an_ordered_model_of_an_alloy": false, "strains_along_the_cell_vectors_in_the_plane_percent": [-1.13, -1.13], "principal_strains_in_the_plane_percent": [-1.13, -1.13], "strain_along_the_growth_percent": 0.85, "mean_bonds_A": {"Sc–O": 2.094}, "mean_B_O_B_angles_degrees": {"in the plane": 148.8, "across the plane": 149.1}, "electronic_permittivity_r2scan": 4.64, "share_of_exact_exchange": 0.215, "orbitals_of_the_edges_r2scan": {"valence": {"O 2p": 0.959, "La 5p": 0.011, "La 5d": 0.019, "La 4f": 0.006}, "conduction": {"O 2p": 0.024, "Sc 3d": 0.631, "La 5d": 0.105, "La 4f": 0.239}}, "gap_eV": {"r²SCAN": 4.468, "HSE06": 5.804, "dielectric-dependent hybrid": 6.191, "that hybrid with spin–orbit coupling": 6.19}, "structure_before_relaxing_A": {"symbols": ["O", "O", "O", "O", "O", "O", "O", "O", "O", "O", "O", "O", "Sc", "Sc", "Sc", "Sc", "La", "La", "La", "La"], "cell": [[5.668, 0.0, 0.0], [0.0, 5.668, 0.0], [0.0, 0.0, 8.162655]], "positions": [[1.2753, 1.5587, -0.204084], [4.1093, 1.2753, 0.204084], [1.5587, 4.3927, -0.204084], [4.3927, 4.1093, 0.204084], [0.283376, 0.0, 2.040664], [2.550624, 2.834, 2.040664], [1.2753, 1.5587, 4.285411], [4.1093, 1.2753, 3.877244], [1.5587, 4.3927, 4.285411], [4.3927, 4.1093, 3.877244], [-0.283376, 0.0, 6.121991], [3.117376, 2.834, 6.121991], [0.0, 0.0, 0.0], [2.834, 2.834, 0.0], [0.0, 0.0, 4.081327], [2.834, 2.834, 4.081327], [2.834, 0.0, 2.040664], [0.0, 2.834, 2.040664], [2.834, 0.0, 6.121991], [0.0, 2.834, 6.121991]]}, "structure_after_relaxing_A": {"symbols": ["O", "O", "O", "O", "O", "O", "O", "O", "O", "O", "O", "O", "Sc", "Sc", "Sc", "Sc", "La", "La", "La", "La"], "cell": [[5.668, 0.0, 0.0], [0.0, 5.668, 0.0], [0.0, 0.0, 8.175726]], "positions": [[1.162853, 1.675736, 7.750567], [3.996853, 1.158264, 0.425159], [1.671147, 4.509736, 7.750567], [4.505147, 3.992264, 0.425159], [0.542906, 0.158288, 2.043932], [2.291094, 2.992288, 2.043932], [1.162853, 1.675736, 4.513022], [3.996853, 1.158264, 3.662704], [1.671147, 4.509736, 4.513022], [4.505147, 3.992264, 3.662704], [5.125094, -0.158288, 6.131795], [3.376906, 2.675712, 6.131795], [0.0, 0.0, 0.0], [2.834, 2.834, 0.0], [0.0, -0.0, 4.087863], [2.834, 2.834, 4.087863], [2.892322, -0.220153, 2.043932], [-0.058322, 2.613847, 2.043932], [2.775678, 0.220153, 6.131795], [0.058322, 3.054153, 6.131795]]}}], "superlattice": {"thicknesses_A": {"LaScO₃": 22.5, "SrZr₀.₅Ti₀.₅O₃": 26.1}, "atoms_held": [1, 3, 6, 8, 11, 14, 17, 20, 23, 26, 29, 31, 34, 36, 39, 42, 45, 48, 51, 53, 56, 59, 63, 66, 70, 73, 76, 79, 82, 85, 89, 92, 95, 98, 102, 105, 108, 111, 115, 118], "structure_before_relaxing_A": {"symbols": ["O", "O", "O", "O", "O", "O", "O", "O", "O", "O", "O", "O", "O", "O", "O", "O", "O", "O", "O", "O", "O", "O", "O", "O", "O", "O", "O", "O", "O", "O", "O", "O", "O", "Sc", "Sc", "Sc", "Sc", "Sc", "Sc", "Sc", "Sc", "Sc", "Sc", "Sc", "La", "La", "La", "La", "La", "La", "La", "La", "La", "La", "La", "O", "O", "O", "O", "O", "O", "O", "O", "O", "O", "O", "O", "O", "O", "O", "O", "O", "O", "O", "O", "O", "O", "O", "O", "O", "O", "O", "O", "O", "O", "O", "O", "O", "O", "O", "O", "O", "O", "O", "Zr", "Zr", "Zr", "Ti", "Ti", "Ti", "Ti", "Ti", "Ti", "Ti", "Zr", "Zr", "Zr", "Sr", "Sr", "Sr", "Sr", "Sr", "Sr", "Sr", "Sr", "Sr", "Sr", "Sr", "Sr", "Sr"], "cell": [[5.668, 0.0, 0.0], [0.0, 5.668, 0.0], [-0.046514, 0.0, 48.540635]], "positions": [[1.116339, 1.675736, 48.115476], [1.162853, 1.675736, 7.750567], [1.162853, 1.675736, 15.926293], [3.996853, 1.158264, 8.600885], [3.996853, 1.158264, 16.776611], [1.624633, 4.509736, 48.115476], [1.671147, 4.509736, 7.750567], [1.671147, 4.509736, 15.926293], [4.505147, 3.992264, 8.600885], [4.505147, 3.992264, 16.776611], [0.542906, 0.158288, 2.043932], [0.542906, 0.158288, 10.219658], [0.542906, 0.158288, 18.395384], [2.291094, 2.992288, 2.043932], [2.291094, 2.992288, 10.219658], [2.291094, 2.992288, 18.395384], [1.162853, 1.675736, 4.513022], [1.162853, 1.675736, 12.688748], [1.162853, 1.675736, 20.864474], [3.996853, 1.158264, 3.662704], [3.996853, 1.158264, 11.83843], [3.996853, 1.158264, 20.014156], [1.671147, 4.509736, 4.513022], [1.671147, 4.509736, 12.688748], [1.671147, 4.509736, 20.864474], [4.505147, 3.992264, 3.662704], [4.505147, 3.992264, 11.83843], [4.505147, 3.992264, 20.014156], [5.125094, 5.509712, 6.131795], [5.125094, 5.509712, 14.307521], [3.376906, 2.675712, 6.131795], [3.376906, 2.675712, 14.307521], [3.376906, 2.675712, 22.483247], [0.0, 0.0, -0.0], [0.0, 0.0, 8.175726], [0.0, 0.0, 16.351452], [2.834, 2.834, 8.175726], [2.834, 2.834, 16.351452], [0.0, 0.0, 4.087863], [0.0, 0.0, 12.263589], [0.0, 0.0, 20.439315], [2.834, 2.834, 4.087863], [2.834, 2.834, 12.263589], [2.834, 2.834, 20.439315], [2.892322, 5.447847, 2.043932], [2.892322, 5.447847, 10.219658], [2.892322, 5.447847, 18.395384], [5.609678, 2.613847, 2.043932], [5.609678, 2.613847, 10.219658], [5.609678, 2.613847, 18.395384], [2.775678, 0.220153, 6.131795], [2.775678, 0.220153, 14.307521], [0.058322, 3.054153, 6.131795], [0.058322, 3.054153, 14.307521], [0.058322, 3.054153, 22.483247], [1.332404, 1.584506, 24.259138], [1.318092, 1.584506, 32.276796], [1.30378, 1.584506, 40.294454], [4.076078, 1.329941, 24.716526], [4.061766, 1.329941, 32.734184], [4.047454, 1.329941, 40.751842], [4.079656, 1.329941, 0.228865], [1.584766, 4.338059, 24.258796], [1.570454, 4.338059, 32.276454], [1.556142, 4.338059, 40.294112], [4.32844, 4.083494, 24.716184], [4.314128, 4.083494, 32.733842], [4.299816, 4.083494, 40.7515], [4.332018, 4.083494, 0.228523], [0.301907, 0.039366, 26.552345], [0.287595, 0.039366, 34.570003], [0.273283, 0.039366, 42.587661], [2.517781, 2.873366, 26.431805], [2.503469, 2.873366, 34.449463], [2.489157, 2.873366, 42.467121], [1.234922, 1.504059, 28.725355], [1.22061, 1.504059, 36.743013], [1.206298, 1.504059, 44.760671], [4.159248, 1.249494, 28.267967], [4.144936, 1.249494, 36.285625], [4.130624, 1.249494, 44.303283], [1.487284, 4.418506, 28.725012], [1.472972, 4.418506, 36.74267], [1.45866, 4.418506, 44.760328], [4.41161, 4.163941, 28.267625], [4.397298, 4.163941, 36.285283], [4.382986, 4.163941, 44.302941], [5.358937, 5.628634, 22.422976], [5.344625, 5.628634, 30.440634], [5.330313, 5.628634, 38.458292], [5.316001, 5.628634, 46.47595], [3.128751, 2.794634, 30.561174], [3.114439, 2.794634, 38.578832], [3.100127, 2.794634, 46.59649], [-0.003578, 0.0, 24.487661], [-0.01789, 0.0, 32.505319], [-0.032202, 0.0, 40.522977], [2.830422, 2.834, 24.487661], [2.81611, 2.834, 32.505319], [2.801798, 2.834, 40.522977], [2.834, 2.834, 0.0], [-0.010734, 0.0, 28.49649], [-0.025046, 0.0, 36.514148], [-0.039358, 0.0, 44.531806], [2.823266, 2.834, 28.49649], [2.808954, 2.834, 36.514148], [2.794642, 2.834, 44.531806], [2.847012, 5.578441, 26.489012], [2.8327, 5.578441, 34.50667], [2.818388, 5.578441, 42.524328], [5.640676, 2.744441, 26.495139], [5.626364, 2.744441, 34.512797], [5.612052, 2.744441, 42.530455], [2.813832, 0.089559, 22.48631], [2.79952, 0.089559, 30.503968], [2.785208, 0.089559, 38.521626], [2.770896, 0.089559, 46.539284], [0.005856, 2.923559, 30.497841], [-0.008456, 2.923559, 38.515499], [-0.022768, 2.923559, 46.533157]]}, "structure_after_relaxing_A": {"symbols": ["O", "O", "O", "O", "O", "O", "O", "O", "O", "O", "O", "O", "O", "O", "O", "O", "O", "O", "O", "O", "O", "O", "O", "O", "O", "O", "O", "O", "O", "O", "O", "O", "O", "Sc", "Sc", "Sc", "Sc", "Sc", "Sc", "Sc", "Sc", "Sc", "Sc", "Sc", "La", "La", "La", "La", "La", "La", "La", "La", "La", "La", "La", "O", "O", "O", "O", "O", "O", "O", "O", "O", "O", "O", "O", "O", "O", "O", "O", "O", "O", "O", "O", "O", "O", "O", "O", "O", "O", "O", "O", "O", "O", "O", "O", "O", "O", "O", "O", "O", "O", "O", "Zr", "Zr", "Zr", "Ti", "Ti", "Ti", "Ti", "Ti", "Ti", "Ti", "Zr", "Zr", "Zr", "Sr", "Sr", "Sr", "Sr", "Sr", "Sr", "Sr", "Sr", "Sr", "Sr", "Sr", "Sr", "Sr"], "cell": [[5.668, 0.0, 0.0], [0.0, 5.668, 0.0], [-0.046514, 0.0, 48.540635]], "positions": [[1.262847, 1.633788, 48.329979], [1.162853, 1.675736, 7.750567], [1.162514, 1.675543, 15.920284], [3.996853, 1.158264, 8.600885], [3.992865, 1.155013, 16.778957], [1.598335, 4.37677, 48.333598], [1.671147, 4.509736, 7.750567], [1.669436, 4.508744, 15.924732], [4.505147, 3.992264, 8.600885], [4.504288, 3.993599, 16.785652], [0.48913, 0.136087, 2.042127], [0.542906, 0.158288, 10.219658], [0.537251, 0.161181, 18.386966], [2.351569, 2.945081, 1.997247], [2.291094, 2.992288, 10.219658], [2.302132, 2.980345, 18.391658], [1.145954, 1.690315, 4.480557], [1.162853, 1.675736, 12.688748], [1.119295, 1.702571, 20.819447], [3.975241, 1.14432, 3.649899], [3.996853, 1.158264, 11.83843], [3.993395, 1.164772, 20.028508], [1.681566, 4.520727, 4.468701], [1.671147, 4.509736, 12.688748], [1.61581, 4.456632, 20.798852], [4.513012, 3.97671, 3.647398], [4.505147, 3.992264, 11.83843], [4.493902, 3.982758, 20.066381], [5.12476, 5.506434, 6.123174], [5.125094, 5.509712, 14.307521], [3.371023, 2.674085, 6.11806], [3.376906, 2.675712, 14.307521], [3.287393, 2.773993, 22.559375], [0.008077, -0.024643, -0.002621], [0.0, 0.0, 8.175726], [-0.002748, 0.002445, 16.350275], [2.834, 2.834, 8.175726], [2.834253, 2.833382, 16.35326], [-0.016259, 0.001913, 4.073398], [0.0, 0.0, 12.263589], [0.013074, -0.004015, 20.419065], [2.840857, 2.833172, 4.071592], [2.834, 2.834, 12.263589], [2.805762, 2.82633, 20.432403], [2.860377, 5.472118, 1.998976], [2.892322, 5.447847, 10.219658], [2.888253, 5.449433, 18.407701], [5.607518, 2.636004, 2.003238], [5.609678, 2.613847, 10.219658], [5.60721, 2.620277, 18.412008], [2.77103, 0.217481, 6.117771], [2.775678, 0.220153, 14.307521], [0.058293, 3.051769, 6.12174], [0.058322, 3.054153, 14.307521], [0.055261, 3.041246, 22.408323], [1.271878, 1.649157, 24.164693], [1.318092, 1.584506, 32.276796], [1.301043, 1.588548, 40.301017], [4.042042, 1.314437, 24.763713], [4.061766, 1.329941, 32.734184], [4.040862, 1.325908, 40.756953], [4.052001, 1.304478, 0.396541], [1.584119, 4.354233, 24.194465], [1.570454, 4.338059, 32.276454], [1.560943, 4.339154, 40.303808], [4.350933, 4.062406, 24.762445], [4.314128, 4.083494, 32.733842], [4.301923, 4.076373, 40.759081], [4.358614, 4.052914, 0.399582], [0.329021, 0.05149, 26.552817], [0.287595, 0.039366, 34.570003], [0.269326, 0.041507, 42.601539], [2.494207, 2.881836, 26.42418], [2.503469, 2.873366, 34.449463], [2.490262, 2.869349, 42.488319], [1.244312, 1.499579, 28.734246], [1.22061, 1.504059, 36.743013], [1.206124, 1.508272, 44.798748], [4.171538, 1.26369, 28.262803], [4.144936, 1.249494, 36.285625], [4.123236, 1.247188, 44.326282], [1.478441, 4.413368, 28.730054], [1.472972, 4.418506, 36.74267], [1.462473, 4.415027, 44.794358], [4.401694, 4.180871, 28.259088], [4.397298, 4.163941, 36.285283], [4.381903, 4.156694, 44.323915], [5.252332, 5.531276, 22.486197], [5.342482, 5.631736, 30.438904], [5.330313, 5.628634, 38.458292], [5.295229, 5.616754, 46.493687], [3.130636, 2.797937, 30.557999], [3.114439, 2.794634, 38.578832], [3.133627, 2.784132, 46.646066], [-0.014698, 0.043174, 24.492577], [-0.01789, 0.0, 32.505319], [-0.031156, -0.001269, 40.543052], [2.873625, 2.868755, 24.455063], [2.81611, 2.834, 32.505319], [2.802324, 2.832369, 40.525773], [2.773521, 2.815705, 0.003141], [-0.006914, 0.002023, 28.501748], [-0.025046, 0.0, 36.514148], [-0.049903, 0.004378, 44.59228], [2.821389, 2.833639, 28.487538], [2.808954, 2.834, 36.514148], [2.796196, 2.835873, 44.543074], [2.851942, 5.573785, 26.515043], [2.8327, 5.578441, 34.50667], [2.817081, 5.577762, 42.538765], [5.646127, 2.753896, 26.516916], [5.626364, 2.744441, 34.512797], [5.611451, 2.741951, 42.545978], [2.787957, 0.178554, 22.437205], [2.7993, 0.088471, 30.508637], [2.785208, 0.089559, 38.521626], [2.763847, 0.096374, 46.554343], [0.005688, 2.921204, 30.502238], [-0.008456, 2.923559, 38.515499], [-0.018633, 2.944351, 46.548916]]}}, "run_times": ["r²SCAN relaxation of a strained layer in the DFT code, 4 runs (20 atoms): 30 to 114 s each on 16 vCPUs (AMD EPYC, Intel Xeon).", "r²SCAN bands and permittivity of a strained layer in the DFT code, 2 runs (20 atoms): 72 to 75 s each on 16 vCPUs (AMD EPYC).", "r²SCAN, HSE06, dielectric-dependent hybrid and spin–orbit levels of a strained layer in the DFT code, 2 runs (20 atoms): 119 to 335 s each on 16 vCPUs (AMD EPYC, Intel Xeon).", "r²SCAN relaxation of the superlattice (120 atoms): 261 s on 16 vCPUs (Intel Xeon)."]}